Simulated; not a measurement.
{"formula": "Li2MgPuO4", "space_group": "I-4m2", "property": "magnetic ground state among collinear orders", "method": {"name": "r²SCAN", "program": "dft", "known_error": "On compounds of Ce, Yb and the actinides in our tests, it told rightly whether a magnet has a net moment or is an antiferromagnet in 29 of 41, and gave moments to 30 of 43 that have no magnetic order."}, "notes": ["The moments are spins alone, and a site's is that within a sphere whose radius is about 0.4 of its atom's shortest bond.", "A label such as O2 counts that element's sites, in the structure's order.", "A partly filled 5f shell has several states in r²SCAN, and a calculation can end in one that is up to 0.1 eV per atom above the lowest, with another gap and another ranking of the magnetic orders.", "The moments on plutonium are the spins alone, without the orbital moment, which opposes the spin and is usually as large or larger. The real moments on plutonium, and their order, may be quite different, or they may vanish.", "r²SCAN puts the filled 5f levels of plutonium too high and the empty ones too low, so the real gap may be much wider than r²SCAN's, as it was by 1.5 to 2 eV in our tests of three dioxides."], "caution": "Some of these results are doubtful; see the notes after them.", "values": {"magnetic_order": "ferromagnetic", "kind_of_order_is_decided_in_this_method": true, "net_moment_μB_per_formula_unit": 4.0, "magnetisation_T": 0.53, "site_moments_μB": {"Pu": 3.52, "O2": -0.04}, "list_of_orders": [{"order": "parallel spins", "energy_meV_per_magnetic_atom": 0}, {"order": "spins opposed in none of the Pu–Pu pairs at 4.43 Å, all at 5.46 Å and none at 6.26 Å", "energy_meV_per_magnetic_atom": 1.1}, {"order": "spins opposed in 1/4 of the Pu–Pu pairs at 4.43 Å, 1/4 at 5.46 Å and half at 6.26 Å", "energy_meV_per_magnetic_atom": 2.5}, {"order": "spins opposed in half of the Pu–Pu pairs at 4.43 Å, half at 5.46 Å and all at 6.26 Å", "energy_meV_per_magnetic_atom": 4.5}, {"order": "spins opposed in all of the Pu–Pu pairs at 4.43 Å, half at 5.46 Å and none at 6.26 Å", "energy_meV_per_magnetic_atom": 11.7}]}, "structure": {"cell": {"a": 4.43, "c": 8.932}, "sites": [["Li", "2a", 0, 0, 0], ["Li", "2c", 0, 0.5, 0.25], ["Mg", "2b", 0, 0, 0.5], ["Pu", "2d", 0, 0.5, 0.75], ["O", "4e", 0, 0, 0.2671], ["O", "4f", 0, 0.5, 0.5063]], "relaxed_in": "r²SCAN", "starting_structure": "a calculated one from the Alexandria database"}, "ground_state": {"method": "r²SCAN", "program": "dft", "energy_above_hull_meV_per_atom": null}, "notes_on_the_results": {"notes": ["By their coarse meshes of k-points, the list's energies can be several meV off.", "The pairs that O bridges at over 140° are Pu–O–Pu at 4.43 Å (172°).", "This is the lowest state found from nine collinear starts. The list's distances and energies, per Pu, are from rougher runs with fewer k-points, on the structure relaxed from parallel spins. With the full k-points, and relaxed only where that promised a gain, the best other state lies 1.1 meV per Pu higher. The list leaves out further states, from +5.6 up.", "An order of the f orbitals shifts atoms by up to 0.03 Å, which is averaged out in the structure that is given.", "The f electrons can settle in several states here, and a plain start needn't reach the lowest. So after a first relaxation and search of the magnetic orders, the DFT code searched for it, on coarse settings and with no symmetry imposed. The r²SCAN structure and order were then found again, starting from that search's orbitals, which may have less symmetry than the structure that is given. A lower state may still exist, as in a larger cell. The starts and orders that this record tells of are the second search's. Each search of the orbitals was also tried with a negligible U, of 10⁻⁶ eV, which can change where it ends. The crystal isn't compared with competing phases, since their orbitals weren't searched in that way. The ground state wasn't run with spin–orbit coupling, since such a run can't be started from chosen orbitals here."]}}